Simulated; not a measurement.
{"formula": "CaRh", "space_group": "Cmcm", "property": "altermagnetism and spin splitting", "method": {"name": "r²SCAN", "program": "dft", "known_error": "Its classing of a given order agreed with a second analysis for all 137 antiferromagnets in our tests, so it is as sure as the calculated order and structure."}, "caution": "The crystal's structure or ground state is in some doubt; see the notes after the results.", "values": {"is_altermagnet": false, "largest_spin_moment_within_a_sphere_μB": 0.29}, "structure": {"cell": {"a": 8.618, "b": 7.109, "c": 5.362}, "sites": [["Ca", "8g", 0.184, 0.3433, 0.25], ["Rh", "4a", 0, 0, 0], ["Rh", "4c", 0, 0.6845, 0.25]], "relaxed_in": "r²SCAN", "starting_structure": "a calculated one from the Alexandria database"}, "ground_state": {"method": "r²SCAN", "program": "dft", "energy_above_hull_meV_per_atom": 48, "magnetic_order": "antiferromagnetic", "kind_of_order_is_decided_in_this_method": false}, "notes_on_the_results": {"notes": ["In the calculated order, spins are parallel out to 5.36 Å, and opposed in all of the Rh1–Rh1 pairs at 5.59 Å and in all at 6.20 Å. An element's sites are numbered as they come in the structure. The real crystal's pattern can be another.", "It isn't an altermagnet, since a translation takes one spin's atoms to the other's, which makes the two spins' bands the same at every k-point. None of the orders that were searched is one.", "The remaining notes are on the crystal's structure and ground state.", "The magnetic order is undecided, since the lowest states are too close to rank with confidence. DFT often gives a metal weak moments that the real one lacks, so this one's may not be real."]}}